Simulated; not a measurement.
{"step": "TiBr4* + AlI2* → AlBrI2* + TiBr3*", "face": "Al₃Ti(110)", "about": "Part of a network of reactions for the thermal atomic layer deposition of Al3Ti on itself. The slab was cut from the crystal at rev-vdW-DF2's lattice (a = 3.833, c = 8.610 Å), and is 8.1 Å thick, with its lowest 57% of atoms held and Al outermost. In rev-vdW-DF2 it had the lowest surface energy of 23 endings of 9 low-index faces that aren't polar, each in its smallest cell, at chemical potentials midway between those of the film's equilibria with its two neighbouring solids. In rev-vdW-DF2's tests of this slab with Cl, CO and an adatom, a finer k-mesh than the energies' moved an energy of adsorption by up to 0.03 eV (1.9%), a wider cell (where the site was the same) by 0.007 eV (0.5%), and more held layers by 0.07 eV (4.5%), where the percentages are of those energies' mean size.", "method": "Plane-wave PAW DFT in our DFT code. rev-vdW-DF2 made the structures and vibrations, from starts that learned potentials proposed, and r²SCAN+rVV10, optB88-vdW and RPBE are single points on those structures. optB88-vdW is close kin to rev-vdW-DF2, so their agreement shows little, and RPBE has no dispersion, so it binds large fragments too weakly. A star marks what is adsorbed. Each fragment is alone in its cell on a clean face, where a film that grows is crowded and rough. Energies are electronic, with no zero-point energy unless they say so. The slab is Al66Ti18, with its lowest 48 atoms held, in a cell of 1.40 nm² by 25 Å, with a dipole correction. Its k-mesh is 2×2 shifted for structures and 3×3 shifted for energies, which are extrapolated from a Gaussian smearing of 0.2 eV. Each energy had a search for lower electronic states. rev-vdW-DF2's also tested for a magnet, and the other methods have spin only where it found one. Wavenumbers are with the slab held still, so by the reduced mass the stretch of a bond to one of its atoms is too low, by up to about half where that atom is much the lighter. Reactants and products are each at their lowest found, and apart, from runs that aren't among those timed here. For a metal complex that any cycle doses, a whole silane, H2, O2, O3 and N2O, that is only among the forms in which it lands from the gas. Atoms count as bonded within 1.22 times the sum of their covalent radii plus 0.1 Å, and hollows of different stacking aren't told apart.", "search": "The learned potential PET-MAD began 18 scans and 40 guesses with the bonds half made, and refined the lowest, which it also tried at 24 other places. Another learned potential climbed from 32 copies of the lowest tops. DFT tried 4 of the lowest paths, and a lower one may exist. Moves between sites and conformers are taken to be faster than the step. One calculator jumped between all these structures, which is the likely cause of any warning on its trajectory's energy.", "known_errors": ["Against 15 barriers of small molecules on Ru, Rh, Ir and NiAl, derived from measurements (three are those of functionals that match molecular beams, one of them RPBE), the mean absolute error was 0.41 eV (46% of the mean size) in rev-vdW-DF2, 0.50 (55%) in r²SCAN+rVV10, 0.35 (39%) in optB88-vdW and 0.16 (18%) in RPBE. On average rev-vdW-DF2 put the 7 from the gas 0.56 eV (77%) too low, the 5 splittings on the surface 0.29 eV (31%) too low and the 3 recombinations 0.28 eV (22%) too high. In rev-vdW-DF2, 29 differences between them of over 0.2 eV (0.87 on average) were 58% off, and 86% had the right sign. So rev-vdW-DF2 missed our pass mark (0.2 eV and 25%, with differences under 50% off and 85% right in sign). RPBE met it. Trends between faces are barely tested. No measured case had a halogen, a precursor or a large ligand, or was on Mo or a silicide.", "In all 26 whole reactions that were checked against tabulated enthalpies (of metal halides, carbonyls and RuO₄), all four methods put the way from the gaseous precursor to the film too far uphill, by a mean 1.6 to 1.9 eV a molecule (47% to 57% of the mean size). Their spread doesn't show this error, and how it's shared among the steps is unknown.", "A random 162 steps were searched again on PET-MAD alone, about three times as hard and from another seed. In rev-vdW-DF2 its top was over 0.1 eV lower (about 14% of a typical barrier) in 24, and that much higher in 11. Only 10 of the lower ones were converged saddles that lead to the products, and those were at most 0.5 eV lower.", "As a test of the program alone, VASP made r²SCAN+rVV10 single points on the same structures for 1099 steps of smaller fragments without spin. Its barriers differed from our DFT code's by a mean 0.004 eV (0.6% of their mean size), and by at most 0.03."], "outcome": "The top is a saddle that was converged on DFT's forces, with a negative curvature along its mode. DFT relaxations from its two sides gave the structures before and after it. Those could stop at 0.05 eV/Å, so either may be a shelf and no true minimum.", "top_above_the_reactants_eV": {"rev-vdW-DF2": 0.3, "r²SCAN+rVV10": 0.29, "optB88-vdW": 0.29, "RPBE": 0.42, "range": "0.13 eV, 40% of their mean size (0.01 eV without RPBE)"}, "reaction_energy_eV": {"rev-vdW-DF2": 0.14, "r²SCAN+rVV10": 0.1, "optB88-vdW": 0.14, "RPBE": 0.07, "range": "0.07 eV, 62% of their mean size (0.04 eV without RPBE)", "signs": "agree"}, "rates": {"about": "By transition-state theory, at kT/h over the highest in free energy of the top and the two sides, with no tunnelling, diffusion or count of equivalent paths. Where two fragments meet, a constant is per site, and is to be multiplied by both coverages. The adsorbate's atoms vibrate harmonically on a rigid slab, with imaginary modes and those under 50 cm⁻¹ raised to that, which understates the entropy of what is loosely bound.", "°C": [200, 300, 400], "forward": {"rev-vdW-DF2_zero_point_change_to_the_top_eV": -0.01, "rev-vdW-DF2_prefactor_over_the_top_at_300_°C_per_s": "5.6e+12", "log10_rate_constant_per_s": {"rev-vdW-DF2": [9.6, 10.2, 10.6], "r²SCAN+rVV10": [9.8, 10.3, 10.7], "optB88-vdW": [9.8, 10.3, 10.7], "RPBE": [8.4, 9.2, 9.7], "range": [1.4, 1.1, 1.0], "range_without_RPBE": [0.2, 0.1, 0.1]}}, "backward": {"rev-vdW-DF2_zero_point_change_to_the_top_eV": 0.0, "rev-vdW-DF2_prefactor_over_the_top_at_300_°C_per_s": "1.5e+12", "log10_rate_constant_per_s": {"rev-vdW-DF2": [10.4, 10.8, 11.0], "r²SCAN+rVV10": [10.2, 10.6, 10.8], "optB88-vdW": [10.6, 10.8, 11.1], "RPBE": [8.5, 9.2, 9.6], "range": [2.1, 1.6, 1.5], "range_without_RPBE": [0.4, 0.2, 0.3]}}}, "in_rev-vdW-DF2": {"apart": {"TiBr4*": "Ti to 4 Al and 1 Ti; Br to 1 Al (×4)", "AlI2*": "Al to 4 Al and 1 Ti; I to 1 Al (×2)", "AlBrI2*": "Al to 4 Al and 1 Ti; Br to 1 Al; I to 1 Al (×2)", "TiBr3*": "Ti to 4 Al and 1 Ti; Br to 1 Al (×3)"}, "along_the_path": {"before": {"eV_against_the_top_on_the_structures_mesh": -0.25, "parting_Ti1–Br5_Å": 2.58, "forming_Br5–Al6_Å": 3.33, "bonded": "Ti to 4 Al and 1 Ti; Br to 1 Al (×4); Al to 4 Al and 1 Ti; I to 1 Al"}, "top": {"eV_against_the_top_on_the_structures_mesh": 0.0, "parting_Ti1–Br5_Å": 3.59, "forming_Br5–Al6_Å": 2.47, "bonded": "Ti to 4 Al and 1 Ti; Br to 1 Al (×4); Al to 4 Al and 1 Ti; I to 1 Al (×2)"}, "after": {"eV_against_the_top_on_the_structures_mesh": -0.23, "parting_Ti1–Br5_Å": 4.96, "forming_Br5–Al6_Å": 2.44, "bonded": "Ti to 4 Al and 1 Ti; Br to 1 Al (×4); Al to 4 Al and 1 Ti; I to 1 Al; I to 2 Al"}}, "at_the_top": {"bonds_to_the_slab_Å": {"Ti1–Ti(s)": [2.71], "Ti1–Al(s)": [2.9, 2.96, 2.99, 3.04], "Br2–Al(s)": [2.53], "Br3–Al(s)": [2.64], "Br4–Al(s)": [2.55], "Br5–Al(s)": [2.95], "Al6–Ti(s)": [2.67], "Al6–Al(s)": [2.89, 2.92, 2.93, 3.0], "I7–Al(s)": [2.83], "I8–Al(s)": [2.91]}, "own_bonds_Å": {"Ti1–Br2": 2.57, "Ti1–Br3": 2.5, "Ti1–Br4": 2.58, "Br5–Al6": 2.47, "Al6–I7": 2.8, "Al6–I8": 2.73}, "bader_charge_e": -2.02, "bader_charges_e": {"Ti1": 1.14, "Br2": -0.7, "Br3": -0.66, "Br4": -0.69, "Br5": -0.75, "Al6": 0.99, "I7": -0.68, "I8": -0.69}, "work_function_eV": {"clean": 4.3, "with_it": 4.73}, "d_band_centre_of_the_bonded_atoms_when_clean_eV": 1.23, "moment_of_the_cell_μB": 0.49, "largest_move_of_a_slab_atom_Å": 0.11, "wavenumbers_cm-1": "19i 21 24 34 45 52 56 63 72 75 78 85 89 94 108 112 113 123 195 202 210 256 270 293", "structure_Å": "Ti1 0.00 0.00 1.51; Br2 -1.29 -1.94 2.60; Br3 1.88 1.31 2.52; Br4 -1.72 1.63 2.54; Br5 2.46 -2.31 2.72; Al6 2.72 -4.40 1.41; I7 0.77 -5.91 2.74; I8 4.68 -5.68 2.80; Ti(s) 0.06 -0.05 -1.20; Al(s) -1.33 -2.26 0.09; Al(s) 1.46 2.13 0.05; Al(s) 1.43 -2.20 -0.03; Al(s) -1.33 2.15 0.07; Ti(s) 2.77 -4.35 -1.25; Al(s) 4.16 -2.20 -0.05; Al(s) 1.37 -6.56 0.05; Al(s) 4.17 -6.54 0.06"}}, "notes": ["Past the top further bonds part, to give TiBr3* + AlBrI* + I*, so the path doesn't end at the equation's products, and any backward rate follows only from detailed balance."], "doubts": ["Some of these results are doubtful; see the notes after them."], "notes_on_the_results": {"doubts": ["TiBr4* has a moment in r²SCAN+rVV10 that differs from rev-vdW-DF2's by over 2 μB, so that energy may include the slab's own magnetism.", "TiBr4* had the program's warning on its electronic state: unconfirmed state.", "TiBr3* has a moment in r²SCAN+rVV10 that differs from rev-vdW-DF2's by over 2 μB, so that energy may include the slab's own magnetism.", "TiBr3* had the program's warning on its electronic state: unconfirmed state.", "The top has a moment in r²SCAN+rVV10 that differs from rev-vdW-DF2's by over 2 μB, so that energy may include the slab's own magnetism."]}, "run_times": ["a search for a fragment's poses with the learned potential PET-MAD (89 atoms): 945 s on 16 vCPUs (Intel Xeon).", "a search for a step's saddles with the learned potential PET-MAD (92 atoms): 859 s on 16 vCPUs (AMD EPYC).", "rev-vdW-DF2 search for a saddle and its ends in our DFT code, with the learned potential PET-MAD choosing the steps, 2 runs (92 atoms): 901 to 2,042 s each on 16 vCPUs (AMD EPYC, Intel Xeon).", "rev-vdW-DF2 relaxation of a slab in our DFT code (84 atoms): 22 s on 16 vCPUs (AMD EPYC).", "rev-vdW-DF2 single point on a slab in our DFT code, with a search for lower electronic states, 3 runs (84 to 92 atoms): 16 to 228 s each on 16 vCPUs (AMD EPYC).", "r²SCAN+rVV10 single point on a slab in our DFT code, with a search for lower electronic states, 2 runs (84 to 92 atoms): 87 to 1,753 s each on 16 vCPUs (AMD EPYC).", "optB88-vdW single point on a slab in our DFT code, with a search for lower electronic states, 2 runs (84 to 92 atoms): 23 to 163 s each on 16 vCPUs (AMD EPYC).", "RPBE single point on a slab in our DFT code, with a search for lower electronic states, 2 runs (84 to 92 atoms): 21 to 186 s each on 16 vCPUs (AMD EPYC).", "searches for saddles and their ends with a learned potential, and not DFT (92 atoms): 30 s on one shared H100.", "rev-vdW-DF2 force constants of an adsorbate by finite differences in our DFT code, 2 runs (92 atoms): 479 to 591 s each on 16 vCPUs (AMD EPYC)."]}